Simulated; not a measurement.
{"formula": "RuS2", "space_group": "Pa-3", "property": "relaxed structure and ground state", "method": {"name": "AM05", "program": "VASP 6.6.1", "in_general": "The crystal is relaxed with density functional theory in VASP, a plane-wave PAW code, using AM05, a GGA functional, with spin. DFT starts from a learned potential's guess (PET-MAD or PET-OMat) where that lies near the starting structure, and from the starting structure too where the guess goes far. A few collinear magnetic orders are tried wherever a moment survives, and the relaxation keeps the starting symmetry unless such an order lowers it. All this is at 0 K, for perfectly ordered crystals, without zero-point energy, spin–orbit coupling, a Hubbard U or long-range dispersion forces. VASP gives the energies, forces and stresses, and our own optimiser moves the atoms and the cell, with the stress corrected for the finite cutoff."}, "values": {"volume_Å3_per_atom": 14.41, "density_g_per_cm3": 6.34, "band_gap_eV": 0.49, "least_direct_gap_eV": 0.76, "magnetic_order": "none"}, "structure": {"cell": {"a": 5.572}, "sites": [["Ru", "4a", 0, 0, 0], ["S", "8c", 0.3865, 0.3865, 0.3865]], "relaxed_in": "AM05", "starting_structure": "a measured one from the Crystallography Open Database", "before_relaxation": {"space_group": "Pa-3", "cell": {"a": 5.611}, "sites": [["Ru", "4a", 0, 0, 0], ["S", "8c", 0.3883, 0.3883, 0.3883]]}}, "measured": ["Measured at an unlisted temperature: a = 5.611 Å (Lutz et al., Acta Crystallographica C, 1990; COD 9016356). The relaxed volume is 2.1% smaller. In the measured cell, the relaxed fractional coordinates put every atom within 0.02 Å of its measured place."], "notes_on_the_results": {"notes": ["Relaxed RuS₂: space group Pa-3, 12 atoms in the primitive cell, 14.41 Å³ per atom, 6.34 g/cm³", "Neighbours: Ru has 6 S at 2.33 Å [RuS₆ octahedron, angles 86 to 94°]. S has 1 S at 2.19 Å and 3 Ru at 2.33 Å. The shortest Ru–Ru distance is 3.94 Å.", "Elemental S couldn't be calculated in AM05, so there is no formation energy.", "Magnetism: no moments survive from a start with parallel spins.", "Band gap (AM05): 0.49 eV, indirect, from a point near k = (0.45, 0, 0) to Γ. The least direct gap is 0.76 eV, at Γ. Here k is in the reciprocal axes of the conventional cell."]}, "run_times": {"this_calculation": ["VASP, AM05 single point, 3 runs (12 atoms): from 20 s (108 k-points) to 66 s (32 k-points, spin-polarised, light settings) on 16 vCPUs (AMD EPYC), summing to 1.9 min.", "The learned potential PET-OMat, finite-difference Hessian to precondition DFT's relaxation (12 atoms): 9 s on 4 vCPUs (AMD EPYC).", "VASP, AM05 relaxation (12 atoms, 54 k-points, 4 steps): 2.5 min on 16 vCPUs (AMD EPYC).", "VASP, AM05 single point with band energies (12 atoms, 108 k-points, bands at 79 k-points): 61 s on 16 vCPUs (AMD EPYC).", "Together these used 88 vCPU-minutes."]}}